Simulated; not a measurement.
{"formula": "Tl4Ta2S11", "space_group": "P-1", "property": "surface energy and band edges", "of": {"face": "(0 1 0)", "termination": "S, with Tl (out of TlS) at 0.53 Å, S at 1.17 Å, S at 1.80 Å, S (out of TlS) at 2.14 Å, Ta at 2.41 Å and S at 2.82 Å beneath it as cut"}, "method": {"name": "r²SCAN+rVV10 on a slab, with HSE06 for the band edges that are marked so", "program": "dft", "known_error": "In our tests on ten faces, ionisation energies were on average 0.4 eV off in HSE06 and 0.8 in r²SCAN, and up to 1.1 and 1.7 too low (MgO), and seven faces' affinities 0.3 and 0.4 eV off on average, and up to 0.9 and 1.2; the surface energy is untested."}, "notes": ["The cut isn't flat, but goes round some atoms.", "The slab is bare and stoichiometric. A learned potential (PET-OMat) chose its cut and starting positions, from which r²SCAN+rVV10 relaxed it, with its middle held. A reconstruction may have been missed.", "The remaining notes are on the crystal's structure and ground state.", "The gap in r²SCAN+rVV10 is typically 20 to 30% too narrow, by our tests."], "structure": {"cell": {"a": 7.716, "b": 8.872, "c": 13.251, "alpha": 73.02, "beta": 88.76, "gamma": 85.9}, "sites": [["Tl", "2i", 0.0035, 0.278, 0.3834], ["Tl", "2i", 0.2494, 0.5902, 0.9169], ["Tl", "2i", 0.2819, 0.0278, 0.9316], ["Tl", "2i", 0.4347, 0.2391, 0.522], ["Ta", "2i", 0.1644, 0.8887, 0.3105], ["Ta", "2i", 0.3824, 0.631, 0.198], ["S", "2i", 0.0295, 0.3208, 0.616], ["S", "2i", 0.0966, 0.9337, 0.7484], ["S", "2i", 0.1028, 0.5589, 0.1532], ["S", "2i", 0.1081, 0.8003, 0.1318], ["S", "2i", 0.1322, 0.1381, 0.1693], ["S", "2i", 0.2296, 0.9593, 0.4571], ["S", "2i", 0.2307, 0.5989, 0.3903], ["S", "2i", 0.3826, 0.5156, 0.685], ["S", "2i", 0.4583, 0.3467, 0.257], ["S", "2i", 0.4666, 0.8675, 0.2465], ["S", "2i", 0.4813, 0.2994, 0.9636]], "relaxed_in": "r²SCAN+rVV10", "starting_structure": "a measured one from the Crystallography Open Database", "slab": {"atoms": 102, "thickness_A": 25.4, "surface_cell": {"a": 7.72, "b": 13.25, "gamma": 91.2}}}, "values": {"surface_energy_J_per_m2": 0.29, "ionisation_energy_eV": 5.08, "electron_affinity_eV": 3.49, "ionisation_energy_hse06_eV": 5.34, "electron_affinity_hse06_eV": 3.2, "gap_at_face_eV": 1.59, "tensile_surface_stress_averaged_over_directions_N_per_m": 0.0, "outer_atoms_move_out_from_slab_middle_A": {"S": -0.02}}, "ground_state": {"method": "r²SCAN+rVV10", "program": "dft", "energy_above_hull_meV_per_atom": 0, "magnetic_order": "none"}, "notes_on_the_results": {"notes": ["The cut breaks 17.6 Tl–S (3.02 to 3.47 Å) bonds per nm², besides 2.0 Tl–S (3.55 Å) contacts, for the two new faces together.", "The values leave out spin–orbit coupling, which takes the crystal's gap from 1.59 to 1.54 eV, and can move both band edges."]}, "run_times": {"this_property": ["The learned potential PET-OMat, first guess at the structure, which DFT may not use (34 atoms): 12 s on 4 vCPUs (AMD EPYC).", "The learned potential PET-OMat, screening and relaxations of candidate slabs, 3 runs (at most 128 atoms): from 2.1 min (1 face) to 14 min (15 faces) on 16 vCPUs, summing to 18 min.", "r²SCAN+rVV10 relaxation in a fixed cell, 8 runs (cell with vacuum): from 35 s (34 atoms, 6 k-points, 9 steps) to 2.1 min (102 atoms, 4 k-points, 8 steps) on 16 vCPUs, summing to 9.4 min.", "r²SCAN+rVV10 single point, 15 runs: from 7 s (34 atoms, 18 k-points) to 67 s (102 atoms, 6 k-points, cell with vacuum) on 16 vCPUs, summing to 7.7 min.", "r²SCAN+rVV10 single point with band energies, 6 runs: from 12 s (34 atoms, 12 k-points, bands at 1 k-point) to 3.7 min (102 atoms, 4 k-points, bands at 14 k-points, cell with vacuum) on 16 vCPUs (Intel Xeon), summing to 10 min.", "HSE06 single point with band energies (34 atoms, 8 k-points, bands at 5 k-points): 50 s on 32 vCPUs (Intel Xeon).", "HSE06 single point, 4 runs (cell with vacuum): from 75 s to 1.8 min (both of those: 34 atoms, 4 k-points) on 16 vCPUs (Intel Xeon), summing to 6.2 min.", "Together these used 14 vCPU-hours.", "These runs were for 4 cuts of its faces together."]}}